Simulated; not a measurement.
{"formula": "Ba4ScNb3O12", "space_group": "Im-3m", "property": "band gap", "method": {"name": "HSE06, without phonons or spin–orbit coupling", "program": "dft", "known_error": "In our tests HSE06 left no gap in two magnets that are measured to have one of about 1 eV or more."}, "notes": ["The calculation keeps the crystal's symmetry, so it could miss a gap that needs orbitals or charges to order, or atoms to pair.", "An atomic sphere holds only a third to three quarters of a 4d or 5d ion's spin.", "The remaining notes are on the crystal's structure and ground state.", "Without a U, r²SCAN can turn an insulating oxide or halide with moments into a metal.", "r²SCAN can give a metal moments that are too large, or that the real one lacks, and can choose the wrong order."], "caution": "Some of these results are doubtful; see the notes after them.", "structure": {"cell": {"a": 8.22}, "sites": [["Ba", "8c", 0.25, 0.25, 0.25], ["Sc", "2a", 0, 0, 0], ["Nb", "6b", 0, 0.5, 0.5], ["O", "12d", 0.25, 0, 0.5], ["O", "12e", 0.2571, 0, 0]], "relaxed_in": "r²SCAN", "starting_structure": "a calculated one from the Alexandria database"}, "values": {"band_gap_eV": 0.0, "sizes_of_the_largest_moments_within_atomic_spheres_μB": {"Nb": 0.3}}, "ground_state": {"method": "r²SCAN", "program": "dft", "energy_above_hull_meV_per_atom": 12, "band_gap_eV": 0.0, "magnetic_order": "ferromagnetic", "kind_of_order_is_decided_in_this_method": false}, "notes_on_the_results": {"notes": ["It isn't counted as a half-metal in HSE06: the minority spin has a gap of 4.25 eV, but the Fermi level lies at or beyond its upper edge.", "HSE06's run for the gap ends with other moments than the ground state's: the net moment per formula unit goes from 0.61 to 2.00 μB.", "The remaining notes are on the crystal's structure and ground state.", "The magnetic order is undecided, since the lowest states are too close to rank with confidence.", "The ground state's Fermi level lies about 0.7 eV above a gap of about 2.8 eV, with 2 electrons between them for every 20 atoms."]}, "run_times": {"this_property": ["HSE06 single point with band energies (20 atoms, 4×4×4 k-mesh, bands at 4 k-points, spin-polarised): 78 s on 16 vCPUs (AMD EPYC).", "HSE06 single point with band energies (20 atoms, 4×4×4 k-mesh, bands at 4 k-points, spin-polarised): 97 s on 32 vCPUs (AMD EPYC).", "PBEsol+U single point (20 atoms, 2×2×2 k-mesh, spin-polarised): 35 s on 4 vCPUs (AMD EPYC).", "PBEsol+U search for the lowest filling of the orbitals (20 atoms, 2×2×2 k-mesh, spin-polarised, light settings): 2.2 min on 4 vCPUs (AMD EPYC).", "PBEsol+U single point (20 atoms, 2×2×2 k-mesh, spin-polarised): 10 s on 4 vCPUs (AMD EPYC).", "Together these used 84 vCPU-minutes."]}}